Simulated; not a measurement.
{"formula": "RbNpI4", "space_group": "P-1", "property": "effective masses", "method": {"name": "r²SCAN+rVV10 without spin–orbit coupling or phonons, as the bare bands' conductivity masses, averaged over each edge's carriers at 300 K", "program": "The DFT code and BoltzTraP2 26.3.1"}, "notes": ["A carrier's mass is the harmonic mean over directions.", "The distance to the next band is the least at one k-point, among the states within 0.1 eV of the edge.", "A density-of-states mass is that of one band with both spins which would hold as many carriers.", "The moments are held in their order, which a real crystal may have lost at 300 K. Another order, even of nearly the same energy, can halve or double a heavy mass.", "Values are capped at 50 mₑ. A heavier mass is only rough, and the interpolation's noise can make it far too light.", "In reality an actinide's 5f bands are much changed by spin–orbit coupling and by correlation, which are left out, so the figures for any edge that is made of them are only a rough guide.", "Coordinates of k are in the reciprocal axes of the conventional cell.", "The remaining notes are on the crystal's structure and ground state.", "A partly filled 5f shell has several states in r²SCAN, and a calculation can end in one that is up to 0.1 eV per atom above the lowest, with another gap and another ranking of the magnetic orders.", "The ground state's moments on neptunium are the spins alone, without the orbital moments that spin–orbit coupling brings. The real moments on neptunium, and their order, may be quite different, or they may vanish.", "r²SCAN puts the filled 5f levels of neptunium too high and the empty ones too low, so the real gap may be much wider than r²SCAN's, as it was by 1.5 to 2 eV in our tests of three dioxides.", "With spin–orbit coupling a gap in r²SCAN+rVV10 is usually too narrow, so it needn't be nearer the real one than the gap without.", "r²SCAN+rVV10 can choose the wrong magnetic order, or give one to a crystal that really has none."], "caution": "Some of these results are doubtful; see the notes after them.", "structure": {"cell": {"a": 4.683, "b": 8.33, "c": 8.59, "alpha": 106.4, "beta": 105.84, "gamma": 105.51}, "sites": [["Rb", "1a", 0, 0, 0], ["Np", "1g", 0, 0.5, 0.5], ["I", "2i", 0.2861, 0.9109, 0.656], ["I", "2i", 0.3735, 0.5067, 0.2412]], "relaxed_in": "r²SCAN+rVV10", "starting_structure": "a calculated one from the Alexandria database"}, "values": {"electron_mass_mₑ": 16, "electron_masses_by_direction_mₑ": {"along a": 5.9, "at 11° from the normal to the ab plane": "over 50", "at 12° from the normal to the ac plane": "over 50"}, "electron_mass_within_layers_mₑ": 11, "electron_density_of_states_mass_mₑ": 11, "effective_density_of_conduction_states_at_300_K_per_cm3": 8.9e+20, "conduction_bottom_at": "zone-boundary point k = (0.5, −0.5, 0)", "distance_to_the_next_conduction_band_of_its_spin_eV": 0.01, "distance_to_the_conduction_bottom_of_the_other_spin_eV": 0.78, "hole_mass_mₑ": 4.4, "hole_masses_by_direction_mₑ": {"at 13° from [110]": 2.3, "at 19° from [1−10]": 4.2, "at 2° from the normal to the ab plane": "over 50"}, "hole_mass_within_layers_mₑ": 4.8, "hole_density_of_states_mass_mₑ": 3.0, "effective_density_of_valence_states_at_300_K_per_cm3": 1.3e+20, "valence_top_at": "Γ", "distance_to_the_next_valence_band_of_its_spin_eV": 0.1, "distance_to_the_valence_top_of_the_other_spin_eV": 0.95}, "ground_state": {"method": "r²SCAN+rVV10", "program": "dft", "energy_above_hull_meV_per_atom": 87, "magnetic_order": "ferromagnetic", "kind_of_order_is_decided_in_this_method": false}, "notes_on_the_results": {"notes": ["Electrons, whose edge lies at the zone-boundary point k = (0.5, −0.5, 0): 5.92 mₑ along a, 69 at 11° from the normal to the ab plane and 250 at 12° from the normal to the ac plane, with a harmonic mean of 16.0. Within the layers the mass runs from 5.92 mₑ along a to 100 along [111], with a harmonic mean of 11.2, or 10.6 with the heavier counted as 50. Their density-of-states mass, that of one band with both spins which would hold as many carriers as all their valleys do, is 10.8 mₑ. At the edge's own wavevector, the next band of its spin lies 0.05 eV higher. Among the states within 0.1 eV of the edge, that vertical distance falls to about 0.01 eV. The other spin's edge lies about 0.78 eV higher.", "Holes, whose edge lies at Γ: 2.32 mₑ at 13° from [110], 4.21 at 19° from [1−10] and 72 at 2° from the normal to the ab plane, with a harmonic mean of 4.40. Within the layers the mass runs from 3.34 mₑ at 11° from the normal to the bc plane to 8.59 at 11° from [011], with a harmonic mean of 4.81. Their density-of-states mass, that of one band with both spins which would hold as many carriers as all their valleys do, is 3.02 mₑ. At the edge's own wavevector, the next band of its spin lies 0.14 eV lower. Among the states within 0.1 eV of the edge, that vertical distance falls to about 0.10 eV. The other spin's edge lies about 0.95 eV lower.", "HSE06 puts the conduction bottom at zone-boundary point k = (0, 0.5, −0.5), so the electrons' masses may differ from these.", "The remaining notes are on the crystal's structure and ground state.", "The magnetic order is undecided, since the lowest states are too close to rank with confidence.", "The gap depends on the order: in r²SCAN+rVV10 and on the same k-points, another state, with opposed spins and no net moment, has a gap that is 0.05 eV wider."], "on_the_method": {"known_error": "We have no test on magnets or on bands as narrow as its electrons' and holes', whose masses depend strongly on the functional, and whose real carriers often hop as small polarons."}}, "run_times": {"this_property": ["r²SCAN+rVV10 single point with band energies, 6 runs (6 atoms, 168 k-points, spin-polarised): from 4.0 min (bands at 303 k-points) to 7.0 min (bands at 106 k-points) on 16 vCPUs, summing to 33 min.", "BoltzTraP2, band interpolation and Boltzmann transport (6 atoms, 8 bands, 634 irreducible k-points): 10 s on 4 vCPUs (AMD EPYC).", "Together these used 8.7 vCPU-hours."]}}